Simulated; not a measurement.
{"formula": "Fe2CoSi", "space_group": "F-43m", "property": "relaxed structure and ground state", "method": {"name": "r²SCAN+rVV10", "program": "dft", "in_general": "The crystal is relaxed with density functional theory in a plane-wave PAW code, using r²SCAN+rVV10, with spin. That is r²SCAN, a meta-GGA functional, with the nonlocal rVV10 term for dispersion forces. DFT starts from a learned potential's guess (PET-MAD or PET-OMat) where that lies near the starting structure, and from the starting structure too where the guess goes far. A few collinear magnetic orders are tried wherever a moment survives, and the relaxation keeps the starting symmetry unless such an order lowers it. All this is at 0 K, for perfectly ordered crystals, without zero-point energy, spin–orbit coupling or a Hubbard U.", "caveats": ["In our tests, without rVV10, r²SCAN made most magnetic metals' net moments too large, a few by over half. A weak moment can be several times too large, and even a large one may not be real.", "r²SCAN puts the magnetic metals Cr, Fe and Co too low in energy beside many of their compounds, so one that has been made can seem unstable, most of all where that element is among its competing phases. In our tests, the formation energies of CoSb, Co₂P, Zr₂Co, HfCo₂, FeGe, FeSi and Cr₃Si lay about 0.1 to 0.2 eV per atom above measured ones, but those of Pt's alloys with Cr or Fe (CrPt₃, FePt, FePt₃ and Fe₃Pt) lay about as far below."]}, "notes": ["r²SCAN puts the magnetic metals Cr, Fe and Co too low in energy beside many of their compounds, so one that has been made can seem unstable, most of all where that element is among its competing phases. In our tests, the formation energies of CoSb, Co₂P, Zr₂Co, HfCo₂, FeGe, FeSi and Cr₃Si lay about 0.1 to 0.2 eV per atom above measured ones, but those of Pt's alloys with Cr or Fe (CrPt₃, FePt, FePt₃ and Fe₃Pt) lay about as far below.", "In our tests, without rVV10, r²SCAN made most magnetic metals' net moments too large, a few by over half. A weak moment can be several times too large, and even a large one may not be real."], "values": {"volume_Å3_per_atom": 10.69, "density_g_per_cm3": 7.71, "formation_energy_eV_per_atom": -0.332, "cohesive_energy_eV_per_atom": 5.25, "band_gap_eV": 0.0, "magnetic_order": "ferromagnetic", "net_spin_moment_μB_per_formula_unit": 5.2, "largest_atomic_spin_moment_μB": 2.8}, "structure": {"cell": {"a": 5.551}, "sites": [["Fe", "4a", 0, 0, 0], ["Fe", "4c", 0.25, 0.25, 0.25], ["Co", "4b", 0.5, 0.5, 0.5], ["Si", "4d", 0.75, 0.75, 0.75]], "relaxed_in": "r²SCAN+rVV10", "starting_structure": "a calculated one from the Materials Project", "before_relaxation": {"space_group": "F-43m", "cell": {"a": 5.559}, "sites": [["Fe", "4a", 0, 0, 0], ["Fe", "4c", 0.25, 0.25, 0.25], ["Co", "4b", 0.5, 0.5, 0.5], ["Si", "4d", 0.75, 0.75, 0.75]]}}, "notes_on_the_results": {"notes": ["Relaxed Fe₂CoSi: space group F-43m, 4 atoms in the primitive cell, 10.69 Å³ per atom, 7.71 g/cm³", "Neighbours: Fe1 has 4 Fe at 2.40 Å, 4 Si at 2.40 Å and 6 Co at 2.78 Å. Fe2 has 4 Co at 2.40 Å, 4 Fe at 2.40 Å and 6 Si at 2.78 Å. Co has 10 Fe (4 at 2.40 and 6 at 2.78 Å) and 4 Si at 2.40 Å. Si has 4 Co at 2.40 Å and 10 Fe (4 at 2.40 and 6 at 2.78 Å). The shortest Co–Co distance is 3.93 Å and Si–Si 3.93 Å.", "Formation energy: −0.332 eV per atom, from ferromagnetic bcc Fe (space group Im-3m), ferromagnetic fcc Co (space group Fm-3m, lower in r²SCAN+rVV10 than its usual form) and Si (space group Fd-3m).", "Cohesive energy: 5.25 eV per atom, from free atoms. The elements' own are Fe 4.92, Co 4.99, Si 4.82. The calculated values leave out spin–orbit coupling, which lowers the cohesive energy of this crystal by 0.06 eV per atom, to 5.19. That estimate has only the changes in the elements' own cohesive energies.", "Magnetism: ferromagnetic, with a net moment of 5.20 μB per formula unit (μ₀M = 1.416 T). The moments within atomic spheres, whose radii are about 0.4 of each atom's shortest bond and so grow with it, are Fe1 1.54, Fe2 2.80, Co 1.19, Si −0.06 μB.", "This is the lowest state found from 17 collinear starts. On the structure relaxed from parallel spins, rougher runs with fewer k-points give the states these energies in meV per Fe or Co atom, by the share of pairs that are opposed: parallel, 0; 1/4 of Fe1–Fe2 at 2.40 Å and 1/3 of Co–Fe1 at 2.77 Å, +117; 1/4 of Fe1–Fe2 at 2.40 Å and half of Co–Fe1 at 2.77 Å, +137; all of Fe1–Fe2 at 2.40 Å and all of Co–Fe1 at 2.77 Å (0.9 μB on Co), +367. With each relaxed and with the full k-points, the best other state of short period lies 130 meV per Fe or Co atom higher. An order that turns over less often, as with two layers up and two down, or unevenly, as with one spin in four, lies closer to parallel spins, at +106 meV per Fe or Co atom with the full k-points, but isn't counted as the best other state. The list leaves out further states, from +219 up.", "Band gap (r²SCAN+rVV10): none, so it is a metal. The density of states at the Fermi level, averaged over about 0.1 eV, is 0.52 per eV per atom. Its spin polarisation is 8%, in favour of the minority spin. It isn't a half-metal: the minority spin has a gap of 0.33 eV, but the Fermi level lies 0.17 eV below it."]}, "run_times": {"this_calculation": ["The learned potential PET-OMat, first guess at the structure, which DFT may not use (4 atoms): 11 s on 4 vCPUs (AMD EPYC).", "r²SCAN+rVV10 single point, 11 runs: from 4 s (4 atoms, 9×9×9 k-mesh, light settings) to 16 s (8 atoms, 512 k-points, spin-polarised, light settings) on 4 vCPUs (AMD EPYC), summing to 85 s.", "r²SCAN+rVV10 single point, 4 runs (spin-polarised): from 9 s (8 atoms, 1,323 k-points) to 22 s (16 atoms, 500 k-points) on 16 vCPUs (AMD EPYC), summing to 60 s.", "r²SCAN+rVV10 relaxation (4 atoms, 1,024 k-points, spin-polarised, 6 steps): 15 s on 4 vCPUs (AMD EPYC).", "r²SCAN+rVV10 relaxation, 5 runs (spin-polarised): from 7 s (4 atoms, 17×17×17 k-mesh, 5 steps) to 44 s (16 atoms, 210 k-points, 7 steps) on 16 vCPUs (AMD EPYC), summing to 1.7 min.", "r²SCAN+rVV10 single point, 7 runs (spin-polarised, light settings): from 9 s (4 atoms, 9×9×9 k-mesh) to 2.1 min (8 atoms, 512 k-points) on 4 vCPUs (AMD EPYC), summing to 9.0 min.", "r²SCAN+rVV10 single point (8 atoms, 512 k-points, spin-polarised, light settings): 2.5 min on 16 vCPUs (Intel Xeon).", "r²SCAN+rVV10 single point, with its SCF unconverged (8 atoms, 512 k-points, spin-polarised, light settings): 6.3 min on 4 vCPUs (AMD EPYC).", "r²SCAN+rVV10 single point with band energies, 3 runs (4 atoms, 17×17×17 k-mesh, spin-polarised): from 14 s (bands at 6 k-points) to 23 s (bands at 177 k-points) on 4 vCPUs (AMD EPYC), summing to 53 s.", "Together these used 2.6 vCPU-hours."]}}